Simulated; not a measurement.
{"material": "amorphous SiO₂/largely crystalline HfO₂ with an oxide layer of 75% Mg and 25% B", "family": "dipole layers between amorphous silica and largely crystalline hafnia", "design": {"dopant": "Mg", "codopant": "B", "share": 25}, "added_cations_1e14_per_cm2": {"B": 1.81, "Mg": 5.44}, "method": "Learned potentials made this structure. NEP89 quenched the two films, and PET-MAD relaxed them, and then, with every mass set to 25 u, melted the middle of the stack at 5000 K, held it at 3200 K for 4.5 ps, cooled it to 1400 K in 9 ps and then to 100 K, and relaxed it. r²SCAN at 500 eV (PAW, Γ point, dipole correction) then relaxed it for up to 12 steps, towards 0.12 eV/Å. Atoms tagged 0 stayed where the potentials put them, and those tagged 2 moved as one body. The undoped stacks' and crystalline oxides' values were calculated beforehand in the DFT code, with the same PAW files. A threshold shift is the vacuum step of a blank, which is the same stack with a layer of HfO₂, less this stack's.", "check_against_measurements": "This method missed its check: for six elements, differences between mean shifts were 0.32 V off, where 0.25 was allowed and predicting no change gives 0.44. That supports a large change's direction, and not its size. The other quantities are unchecked.", "limits": "There is no silicon channel, gate metal or fixed charge, and the layer was put at the interface by hand. The potentials have no explicit long-range electrostatics. PET-MAD's energies favour large dipoles more than r²SCAN's do, so it probably exaggerates differences between layers. The slab's free faces can set its gap. The melt's height is fixed by an assumed volume for each oxide, which the added thickness mostly repeats.", "note": "This is one small glass. Its step scatters from glass to glass by 0.6 to 1.2 V, depending on the layer, so only the mean of many is a prediction. A state's shares are as the DFT code divides it among the atoms, and another division would give other shares.", "zero_of_the_shifts": "The blank only adds HfO₂ to HfO₂, which should shift nothing, yet its vacuum step lies 0.26 ± 0.05 V from that of the stack with no layer, for an unknown cause. So the zero of these shifts is unsure by about that much, and those from the blank were mostly more negative than the measured ones. This layer's mean shift is negative from the blank and positive from the stack with no layer, so the calculation doesn't show which way it moves a threshold.", "threshold_shift_of_all_cells_V": {"mean": -0.248, "standard_error": 0.075, "cells": 127, "mean_from_the_stack_with_no_layer": 0.017}, "r2SCAN": {"vacuum_step_hafnia_less_silica_eV": -1.965, "slab_gap_eV": 3.349, "highest_filled_state_shares": {"O": 0.95, "Si": 0.03, "Hf": 0.01, "B": 0.0, "Mg": 0.01}, "lowest_empty_state_shares": {"O": 0.39, "Si": 0.0, "Hf": 0.61, "B": 0.0, "Mg": 0.0}, "threshold_shift_V": 0.02, "largest_force_left_eV_per_angstrom": 0.108, "dopants": {"B": {"effective_coordination_number": 2.96, "oxygen_bond_angstrom": 1.377, "share_of_its_oxygens_on_Si": 0.0, "share_of_its_oxygens_on_Hf": 1.0}, "Mg": {"effective_coordination_number": 4.03, "oxygen_bond_angstrom": 2.017, "share_of_its_oxygens_on_Si": 0.42, "share_of_its_oxygens_on_Hf": 0.67}}, "Si_O_Si_bridges": 42, "oxygens_on_one_Si": 12, "O_O_bonds": 0}, "structure_from_the_learned_potentials": {"cell_angstrom": [10.5, 10.5, 28.0], "elements": "O O O O O Si Si O Si Si Si Si O O O O O O Si O O O Si O Si Si O Si Si O O O O O O Si O O O O Si O O O O Si Si Si O O O Si Si Si O O O O O O O Si O O O Si O O Si Si O O Hf Hf O Hf Hf O Hf O O O O O Hf O O O O Hf O O Hf Hf Hf Hf Hf O Hf O O Hf Hf O O O O O O O O Hf O O Hf O Hf O O O O O Hf O O Hf O O O O O Hf O O O O Hf O Hf O O O Hf O O O B O O O O Mg O Mg O B Mg Mg Mg O Mg", "tags": "11100010101011010011110001001100010111001110101101010011110111000111000021212112221112111112212111112221211122222222222121111112212221112112122211111111111111111", "positions_angstrom": [[7.124, 0.633, 9.346], [1.295, 7.829, 9.676], [7.958, 8.272, 12.322], [3.056, 2.138, 5.151], [9.836, 2.84, 7.444], [6.588, 8.017, 8.4], [8.114, 8.086, 14.051], [6.633, 6.939, 7.196], [2.762, 8.221, 9.18], [5.746, 5.693, 6.708], [5.547, 7.0, 14.185], [9.728, 3.36, 5.889], [9.374, 10.333, 10.413], [1.783, 3.177, 15.671], [7.892, 8.933, 8.246], [0.809, 1.28, 11.801], [4.562, 0.267, 6.318], [6.863, 2.815, 7.384], [6.51, 7.853, 11.615], [0.801, 4.043, 13.205], [5.843, 5.674, 15.048], [6.529, 7.554, 10.005], [1.737, 2.535, 5.984], [1.404, 1.349, 7.061], [3.181, 6.99, 6.564], [0.431, 6.381, 9.839], [0.522, 5.616, 8.393], [4.098, 9.515, 7.185], [1.582, 0.195, 12.687], [9.02, 1.999, 13.397], [2.936, 9.624, 8.336], [5.341, 8.984, 8.074], [10.031, 4.957, 6.014], [8.949, 2.463, 10.944], [1.696, 6.51, 6.162], [10.109, 1.368, 10.754], [3.662, 8.44, 10.497], [3.098, 10.268, 12.309], [3.284, 7.019, 8.198], [5.412, 4.876, 8.07], [7.967, 2.525, 12.302], [0.533, 1.752, 9.502], [5.912, 6.625, 12.571], [1.871, 3.975, 6.753], [3.315, 4.63, 12.177], [6.883, 3.196, 5.789], [2.442, 7.032, 14.389], [1.797, 5.049, 12.318], [3.531, 8.483, 6.062], [1.758, 6.578, 13.02], [0.426, 2.668, 5.029], [4.235, 9.718, 11.287], [5.512, 3.273, 8.184], [0.095, 1.511, 8.016], [9.581, 6.99, 10.393], [6.547, 8.228, 14.569], [1.128, 5.333, 10.857], [1.847, 8.406, 15.008], [6.562, 4.777, 5.659], [4.71, 0.484, 10.405], [6.717, 1.545, 11.813], [8.428, 10.269, 8.982], [9.449, 0.382, 7.918], [4.343, 6.039, 5.984], [8.344, 2.953, 5.181], [6.076, 1.346, 10.35], [5.638, 2.794, 9.722], [5.573, 9.138, 11.976], [0.892, 5.282, 6.854], [4.426, 1.811, 5.942], [4.299, 2.592, 7.365], [5.72, 2.302, 5.094], [7.389, 1.694, 22.541], [9.12, 0.334, 17.521], [2.136, 0.551, 22.961], [0.236, 2.817, 18.914], [3.888, 1.701, 22.541], [5.987, 6.959, 18.329], [0.284, 8.118, 18.678], [2.133, 5.805, 22.969], [0.385, 2.954, 20.962], [9.136, 8.244, 22.91], [5.654, 4.15, 19.286], [5.79, 1.667, 18.702], [4.08, 2.867, 18.846], [5.64, 0.551, 22.964], [9.012, 1.671, 19.025], [7.825, 2.144, 16.884], [2.09, 0.04, 16.449], [7.38, 8.248, 18.838], [9.186, 9.504, 19.304], [0.383, 5.48, 21.154], [3.884, 6.955, 22.538], [5.379, 0.025, 17.545], [9.136, 9.612, 21.432], [0.068, 2.76, 14.544], [7.39, 3.006, 18.831], [10.317, 9.197, 17.023], [3.544, 2.229, 15.352], [0.154, 3.959, 17.338], [9.134, 5.803, 22.971], [0.385, 1.697, 22.542], [5.637, 9.616, 21.436], [4.29, 8.852, 17.16], [5.636, 5.807, 22.968], [2.17, 8.778, 19.167], [8.662, 6.63, 14.297], [2.171, 3.744, 19.135], [7.388, 0.229, 21.143], [5.635, 2.993, 22.916], [9.137, 2.989, 22.924], [2.135, 9.618, 21.432], [2.132, 8.246, 22.904], [0.385, 8.206, 20.951], [7.386, 6.952, 22.541], [0.385, 0.233, 21.146], [9.135, 4.362, 21.449], [7.395, 2.952, 20.962], [5.632, 8.247, 22.91], [8.83, 3.765, 15.314], [3.886, 8.207, 20.952], [10.054, 1.084, 15.853], [2.055, 4.901, 17.091], [4.075, 3.572, 16.941], [9.026, 9.266, 14.594], [0.369, 9.839, 15.127], [4.687, 0.557, 15.747], [7.39, 8.201, 20.954], [3.885, 5.479, 21.155], [5.543, 9.362, 19.35], [3.889, 0.233, 21.148], [5.636, 4.367, 21.446], [2.138, 2.992, 22.916], [2.439, 5.835, 15.428], [3.336, 1.037, 18.191], [7.314, 9.83, 17.407], [0.384, 6.954, 22.538], [9.094, 4.179, 19.38], [4.009, 7.782, 18.783], [9.134, 0.546, 22.962], [8.913, 7.064, 18.571], [7.388, 5.479, 21.155], [2.133, 4.365, 21.445], [3.888, 2.954, 20.959], [0.822, 6.388, 17.844], [7.189, 3.897, 12.685], [2.095, 0.642, 17.643], [3.578, 6.01, 17.999], [4.032, 7.609, 14.278], [4.551, 2.89, 13.984], [7.507, 4.412, 17.188], [9.43, 5.417, 17.805], [0.56, 9.462, 12.863], [5.08, 4.111, 12.622], [0.928, 1.016, 18.284], [8.07, 3.392, 16.375], [5.467, 5.372, 17.192], [3.502, 9.417, 15.506], [9.839, 8.531, 11.509], [1.639, 0.949, 14.14], [7.697, 5.02, 14.218]]}, "structure_after_r2SCAN": {"cell_angstrom": [10.5, 10.5, 28.0], "elements": "O O O O O Si Si O Si Si Si Si O O O O O O Si O O O Si O Si Si O Si Si O O O O O O Si O O O O Si O O O O Si Si Si O O O Si Si Si O O O O O O O Si O O O Si O O Si Si O O Hf Hf O Hf Hf O Hf O O O O O Hf O O O O Hf O O Hf Hf Hf Hf Hf O Hf O O Hf Hf O O O O O O O O Hf O O Hf O Hf O O O O O Hf O O Hf O O O O O Hf O O O O Hf O Hf O O O Hf O O O B O O O O Mg O Mg O B Mg Mg Mg O Mg", "tags": "11100010101011010011110001001100010111001110101101010011110111000111000021212112221112111112212111112221211122222222222121111112212221112112122211111111111111111", "positions_angstrom": [[7.095, 0.624, 9.294], [1.31, 7.761, 9.722], [7.917, 8.09, 12.358], [3.056, 2.138, 5.151], [9.836, 2.84, 7.444], [6.588, 8.017, 8.4], [8.054, 7.844, 14.068], [6.633, 6.939, 7.196], [2.75, 8.206, 9.178], [5.746, 5.693, 6.708], [5.495, 6.727, 14.117], [9.728, 3.36, 5.889], [9.339, 10.273, 10.396], [1.762, 2.886, 15.665], [7.892, 8.933, 8.246], [0.8, 1.08, 11.774], [4.562, 0.267, 6.318], [6.863, 2.815, 7.384], [6.467, 7.746, 11.614], [0.726, 3.766, 13.18], [5.775, 5.344, 14.906], [6.53, 7.542, 9.995], [1.737, 2.535, 5.984], [1.404, 1.349, 7.061], [3.181, 6.99, 6.564], [0.466, 6.286, 9.878], [0.522, 5.616, 8.393], [4.098, 9.515, 7.185], [1.545, 0.003, 12.679], [8.987, 1.728, 13.388], [2.936, 9.624, 8.336], [5.341, 8.984, 8.074], [10.031, 4.957, 6.014], [8.948, 2.385, 10.983], [1.696, 6.51, 6.162], [10.097, 1.285, 10.752], [3.676, 8.396, 10.478], [3.082, 10.127, 12.345], [3.284, 7.019, 8.198], [5.412, 4.876, 8.07], [7.946, 2.336, 12.319], [0.512, 1.731, 9.514], [5.838, 6.489, 12.492], [1.871, 3.975, 6.753], [3.27, 4.355, 12.271], [6.883, 3.196, 5.789], [2.39, 6.718, 14.411], [1.743, 4.786, 12.324], [3.531, 8.483, 6.062], [1.668, 6.289, 13.062], [0.426, 2.668, 5.029], [4.239, 9.645, 11.31], [5.512, 3.273, 8.184], [0.095, 1.511, 8.016], [9.604, 6.855, 10.443], [6.48, 7.94, 14.58], [1.158, 5.169, 10.839], [1.788, 8.096, 15.007], [6.562, 4.777, 5.659], [4.69, 0.415, 10.422], [6.706, 1.386, 11.782], [8.411, 10.27, 8.962], [9.449, 0.382, 7.918], [4.343, 6.039, 5.984], [8.344, 2.953, 5.181], [6.042, 1.294, 10.318], [5.614, 2.75, 9.716], [5.562, 9.044, 12.01], [0.892, 5.282, 6.854], [4.426, 1.811, 5.942], [4.299, 2.592, 7.365], [5.72, 2.302, 5.094], [7.322, 1.199, 22.543], [9.044, -0.069, 17.475], [2.069, 0.055, 22.963], [0.178, 2.394, 18.902], [3.821, 1.206, 22.543], [5.925, 6.554, 18.278], [0.213, 7.73, 18.65], [2.066, 5.309, 22.971], [0.318, 2.459, 20.964], [9.069, 7.749, 22.912], [5.595, 3.705, 19.311], [5.73, 1.246, 18.689], [4.018, 2.456, 18.85], [5.573, 0.055, 22.966], [8.946, 1.24, 18.986], [7.75, 1.762, 16.845], [2.056, -0.258, 16.391], [7.321, 7.82, 18.832], [9.116, 9.07, 19.294], [0.316, 4.984, 21.156], [3.816, 6.459, 22.541], [5.331, -0.391, 17.545], [9.069, 9.116, 21.434], [0.036, 2.468, 14.56], [7.321, 2.582, 18.821], [10.3, 8.836, 17.001], [3.492, 1.854, 15.391], [0.091, 3.542, 17.332], [9.066, 5.307, 22.974], [0.318, 1.202, 22.544], [5.57, 9.12, 21.438], [4.183, 8.463, 17.166], [5.568, 5.311, 22.97], [2.098, 8.366, 19.185], [8.616, 6.397, 14.335], [2.105, 3.324, 19.141], [7.321, -0.266, 21.146], [5.568, 2.497, 22.918], [9.07, 2.494, 22.926], [2.068, 9.123, 21.434], [2.065, 7.75, 22.906], [0.318, 7.71, 20.954], [7.319, 6.456, 22.543], [0.318, -0.263, 21.148], [9.068, 3.866, 21.451], [7.328, 2.457, 20.965], [5.565, 7.751, 22.912], [8.777, 3.451, 15.34], [3.819, 7.711, 20.954], [10.015, 0.768, 15.864], [1.993, 4.535, 17.089], [4.045, 3.192, 16.958], [8.954, 9.026, 14.632], [0.332, 9.546, 15.103], [4.657, 0.174, 15.765], [7.323, 7.706, 20.956], [3.818, 4.983, 21.158], [5.478, 8.918, 19.348], [3.822, -0.263, 21.15], [5.569, 3.871, 21.448], [2.07, 2.496, 22.918], [2.413, 5.538, 15.468], [3.286, 0.638, 18.189], [7.252, 9.4, 17.4], [0.317, 6.458, 22.54], [9.026, 3.739, 19.372], [3.945, 7.377, 18.781], [9.067, 0.05, 22.964], [8.856, 6.644, 18.569], [7.32, 4.983, 21.157], [2.066, 3.87, 21.447], [3.82, 2.459, 20.961], [0.742, 6.001, 17.81], [7.144, 3.675, 12.755], [2.047, 0.267, 17.627], [3.515, 5.601, 18.021], [3.972, 7.304, 14.27], [4.516, 2.491, 14.032], [7.395, 4.017, 17.181], [9.366, 4.998, 17.805], [0.531, 9.259, 12.853], [5.022, 3.83, 12.787], [0.886, 0.606, 18.284], [7.986, 3.021, 16.359], [5.386, 4.979, 17.145], [3.466, 9.059, 15.497], [9.769, 8.425, 11.505], [1.554, 0.729, 14.143], [7.7, 4.764, 14.259]]}, "run_times": ["melt and quench of 2 cells with the learned potential PET-MAD, 64 runs (161 atoms): 2,740 to 5,607 s each on 4 vCPUs (AMD EPYC, Intel Xeon).", "r²SCAN relaxation, 128 runs (161 atoms): 110 to 922 s each on 16 vCPUs (AMD EPYC, Intel Xeon).", "HSE06 single point, 4 runs (161 atoms): 529 to 701 s each on 16 vCPUs (AMD EPYC, Intel Xeon)."]}